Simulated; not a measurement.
{"formula": "AgPdGaO4", "space_group": "Imma", "property": "elastic stiffness", "method": {"name": "r²SCAN, from the stresses under strains of about 1% with the atoms relaxed, at 0 K", "program": "dft", "known_error": "In our tests of r²SCAN on semiconductors and insulators without moments, the bulk modulus was typically 6% from the measured one (167 crystals), and the shear modulus 4%, mostly too high (57). The strained cells have tetrahedra with Blöchl's correction."}, "notes": ["The constants are the independent ones, in Voigt's notation, with x along a and y in the plane of a and b.", "The first three moduli are a polycrystal's, as Hill's means of Reuss's and Voigt's bounds, and they give the sound speeds and the Debye temperature. The hydrostatic bulk modulus is a single crystal's, in the limit of zero pressure. The minimum conductivity is Cahill's estimate of what vibrations alone would carry in the same solid fully disordered, at high temperature, and isn't the crystal's.", "An elastically stable crystal can still have unstable vibrations.", "The remaining notes are on the crystal's structure and ground state.", "r²SCAN puts Cu's and Ag's filled d levels too high, so such a compound's gap is typically 0.8 to 1.5 eV too narrow, and can close."], "structure": {"cell": {"a": 6.026, "b": 6.33, "c": 8.724}, "sites": [["Ag", "4e", 0, 0.25, 0.6406], ["Pd", "4a", 0, 0, 0], ["Ga", "4c", 0.25, 0.25, 0.25], ["O", "8h", 0, 0.0462, 0.2313], ["O", "8i", 0.2132, 0.25, 0.0183]], "relaxed_in": "r²SCAN", "starting_structure": "a calculated one from the Alexandria database"}, "values": {"bulk_modulus_GPa": 163, "shear_modulus_GPa": 41.4, "young_modulus_GPa": 115, "poisson_ratio": 0.38, "elastically_stable": true, "elastic_constants_GPa": {"C11": 215, "C12": 118, "C13": 129, "C22": 261, "C23": 154, "C33": 201, "C44": 58.6, "C55": 38.6, "C66": 28.0}, "density_g_per_cm3": 6.95, "hydrostatic_bulk_modulus_GPa": 162, "bulk_modulus_bounds_GPa": [162, 164], "shear_modulus_bounds_GPa": [39.4, 43.4], "universal_anisotropy_index": 0.53, "bulk_over_shear_modulus": 3.93, "young_moduli_along_x_y_z_GPa": [129, 141, 88.3], "linear_compressibilities_along_x_y_z_per_TPa": [2.52, 1.29, 2.38], "longitudinal_sound_speed_km_per_s": 5.6, "transverse_sound_speed_km_per_s": 2.44, "mean_sound_speed_km_per_s": 2.76, "debye_temperature_K": 360, "minimum_lattice_thermal_conductivity_W_per_m_K": 1.1}, "ground_state": {"method": "r²SCAN", "program": "dft", "energy_above_hull_meV_per_atom": 46, "magnetic_order": "none"}, "run_times": {"this_property": ["r²SCAN relaxation in a fixed cell for the elastic constants, 7 runs (14 atoms, 11×11×11 k-mesh): from 17 s (1 step) to 37 s (4 steps) on 16 vCPUs (AMD EPYC), summing to 3.7 min.", "r²SCAN single point for the elastic constants (14 atoms, 11×11×11 k-mesh): 15 s on 16 vCPUs (AMD EPYC).", "Together these used 64 vCPU-minutes."]}}